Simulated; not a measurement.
{"formula": "Cu5Cl7", "space_group": "P-1", "property": "magnetic ground state among collinear orders", "method": {"name": "r²SCAN", "program": "dft", "known_error": "On oxides and halides that come out as metals without a U in our tests, it told rightly whether a magnet has a net moment or is an antiferromagnet in 25 of 44, and gave moments to 32 of 38 that have no magnetic order. Its competing phases and elements may have used any of our builds. Put on one zero, their energies agreed within 0.13 meV per atom in nine of ten, but about one magnetic run in fifty ended in another state."}, "notes": ["The moments are spins alone, and a site's is that within a sphere whose radius is about 0.4 of its atom's shortest bond.", "A label such as Cu1 counts that element's sites, in the structure's order.", "r²SCAN binds monovalent Cu in halides too weakly against divalent Cu and the metal, by 0.3 to 0.5 eV for each Cu atom in our tests against measurement. So it makes the real CuCl, CuBr and CuI unstable, and halides with less Cu too stable.", "Without a U, r²SCAN can turn an insulating oxide or halide with moments into a metal.", "r²SCAN can give a metal moments that are too large, or that the real one lacks, and can choose the wrong order."], "caution": "Some of these results are doubtful; see the notes after them.", "values": {"magnetic_order": "ferromagnetic", "kind_of_order_is_decided_in_this_method": false, "net_moment_μB_per_formula_unit": 2.0, "magnetisation_T": 0.094, "site_moments_μB": {"Cu1": 0.37, "Cu2": 0.31, "Cu3": 0.22, "Cl1": 0.07, "Cl2": 0.05, "Cl3": 0.06, "Cl4": 0.09}, "spin_polarisation_at_fermi_level_percent": -100, "whole_band_gap_of_the_insulating_spin_eV": 2.9, "list_of_orders": [{"order": "parallel spins", "energy_meV_per_magnetic_atom": 0}, {"order": "spins opposed in none of the Cu1–Cu1 pairs at 3.53 Å, all of the Cu2–Cu3 pairs at 3.77 Å, none of the Cu2–Cu2 pairs at 4.37 Å, none at 4.46 Å, none of the Cu1–Cu2 pairs at 4.51 Å and all of the Cu2–Cu2 pairs at 4.62 Å", "energy_meV_per_magnetic_atom": 3.5}, {"order": "spins opposed in none of the Cu1–Cu1 pairs at 3.53 Å, none of the Cu2–Cu2 pairs at 4.37 Å, none at 4.46 Å, all of the Cu1–Cu2 pairs at 4.51 Å and all of the Cu2–Cu2 pairs at 4.62 Å (0.3 μB on only 3/5 of the Cu)", "energy_meV_per_magnetic_atom": 7.0}, {"order": "spins opposed in none of the Cu1–Cu1 pairs at 3.53 Å, none of the Cu2–Cu3 pairs at 3.77 Å, all of the Cu2–Cu2 pairs at 4.37 Å, all at 4.46 Å, none of the Cu1–Cu2 pairs at 4.51 Å and all of the Cu2–Cu2 pairs at 4.62 Å", "energy_meV_per_magnetic_atom": 18.0}]}, "structure": {"cell": {"a": 3.532, "b": 5.86, "c": 12.638, "alpha": 75.11, "beta": 79.39, "gamma": 90.49}, "sites": [["Cu", "1a", 0, 0, 0], ["Cu", "2i", 0.1863, 0.1626, 0.6248], ["Cu", "2i", 0.3753, 0.4125, 0.2198], ["Cl", "1b", 0, 0, 0.5], ["Cl", "2i", 0.1254, 0.8334, 0.7849], ["Cl", "2i", 0.3335, 0.5952, 0.3608], ["Cl", "2i", 0.454, 0.7374, 0.067]], "relaxed_in": "r²SCAN", "starting_structure": "a calculated one from the Alexandria database"}, "ground_state": {"method": "r²SCAN", "program": "dft", "energy_above_hull_meV_per_atom": 31}, "notes_on_the_results": {"notes": ["By their coarse meshes of k-points, the list's energies can be several meV off.", "The polarisation is averaged over about 0.1 eV, and is negative since it favours the minority spin.", "The crystal's relaxation moved far from the starting structure.", "The magnetic order is undecided, since the lowest states are too close to rank with confidence. One of them has opposed spins and no net moment, and the values are for another. The pairs that Cl bridges at over 140° are Cu–Cl–Cu at 4.46 Å (180°).", "This is the lowest state found from 39 collinear starts. The list's distances and energies, per Cu, are from rougher runs with fewer k-points, on the structure relaxed from parallel spins. With the full k-points, and relaxed only where that promised a gain, the best other state lies 3.4 meV per Cu higher. The list leaves out further states, from +7.5 up.", "It is a half-metal, with its gap in the majority spin."]}}